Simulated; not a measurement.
{"title": "A matched pair for the selective deposition of ZrO₂: Zr(NMe₂)₄, with Hacac as the inhibitor, on Cu(111) and on ZrO₂", "precursor": "Zr(NMe₂)₄ [tetrakis(dimethylamido)zirconium]", "inhibitor": "Hacac [acetylacetone (enol)]", "co-reactant": "H₂O [water]", "series": ["Selective deposition: Zr(NMe₂)₄ [tetrakis(dimethylamido)zirconium], after each inhibitor, on two surfaces. The first is bare Cu(111), and the second is hydroxylated monoclinic ZrO₂(-111), with 4.5 bridging OH per nm²"], "method": "Plane-wave PAW DFT, on periodic slabs. Learned potentials quenched any glass and proposed the poses and paths, and r²SCAN+rVV10 refined the lowest, so it gives the structures, bond lengths and charges. The other functionals' energies are single points on those structures, with hybrids only where the slab has a gap. A lower pose or path may exist, and only a few sorts of first reaction were searched. On a layer those were up to three sorts at what is left of the surface, and one attack on the inhibitor.", "known_errors": "Such calculations failed our test of whether they predict a measured selectivity. A kinetic rule, which we fixed beforehand, turned their energies into a call of growth on one surface, on the other, or with no selectivity. It was right for 22 of 50 published cases (44%), where always saying “no selectivity” is right for 25. Of the 25 selective cases it got 6 and had 3 backwards, and it called 9 of the other 25 selective. Where all the functionals agreed it was right for 19 of 38. On 24 further cases it got 11, as does that same guess. This tests the slabs, the energies and that rule together, and says nothing of any one energy's accuracy. The simpler comparisons of rates that are given here weren't tested themselves, and neither they nor the methods' agreement should be read as a forecast of whether or where a film grows. Each surface is one small, ideal patch, which is taken to stay as it is. A rate is that of the most reactive site that was found, however scarce, so a face with few such sites can seem as reactive as one with many. Steps, grain boundaries, dirt, later reactions, the precursor's decomposition in the gas and the growth of nuclei are left out, so a ratio of first steps' rates isn't a film's selectivity. This method's transition states missed our check against measurements: r²SCAN+rVV10 put 18 of 19, mostly of small molecules on silicon and metals, lower against the gas than experiments do, and was off by 0.38 eV on average (76% of their mean size, or 3.7 decades in a rate at 250 °C), and rev-vdW-DF2 by 0.30 eV (59%). A second check judged r²SCAN+rVV10's mean errors by pass marks that we fixed beforehand. Its measurements are mostly of small molecules, and its desorptions mostly of weakly bound ones, near 200 K. The 55 free-energy barriers to desorption from metals were 22% off, mostly too high, which passes, but is no better than guessing one value for all (rev-vdW-DF2 was 30% off, mostly too low, and misses). Without Au and Ag r²SCAN+rVV10's error is 32%, which would miss. The 31 on bare oxides and graphite were 18% off, which passes (rev-vdW-DF2 was 29% off, and misses). The 20 prefactors of desorption were 1.5 decades off, mostly too high, which only just passes, but is no better than guessing one value for all. The 16 free-energy barriers to a first reaction on metals were 26% off, mostly too low, which misses (rev-vdW-DF2 was 26% off, mostly too low, and misses). The 14 free-energy barriers to a layer's decomposition on metals were 51% off, mostly too high, which misses, and is no better than guessing one value for all (rev-vdW-DF2 was 50% off, and misses). The worst was four times too high, in a perfect layer that left its fragments no free site, and 3 more layers gave no value. The 10 chances that a precursor reacts at a collision were 4.2 decades off, too high in 8, which misses, and is no better than guessing one value for all (rev-vdW-DF2 was 4.0 decades off, too high in 8, and misses). About half of those references are our estimates from the dose that saturates a face, whereas the calculation is for its best site. The 12 chances that H₂ or CH₄ reacts at a collision with a metal were 1.6 decades off, too high in 12, which passes (rev-vdW-DF2 was 1.0 decades off, too high in 10, and passes). The 43 full layers' densities were 27% off, which misses. On metals the outcome was right for 42 of 43 molecules that react on heating, and 18 of 27 that leave whole, which misses. Another 5 of its slowest cases hadn't ended. No rate was checked for a precursor of Mo, Ru or Hf, on a native oxide, or for any precursor on a layer.", "definitions": "Energies are electronic ones, in eV, with no zero-point term. A binding energy, a top and a reaction energy count from the surface and the molecule apart, and are negative where they lie lower. A reaction's top is its highest saddle, or what stands in for one, and its products may lie higher still. Its barrier is that top above the whole molecule's bound state, as it's given. No barrier was searched between that state and the gas or a path's start, so the desorption barrier is taken as the binding's size. A reaction's values are those of the site where its path was followed, and its product may lie lower at another. A table of the fastest reaction's rates takes each method's own fastest at each temperature. But on a layer each reaction's way in from the gas was followed too, and gives the top where it's the harder step. A layer's loss counts from the intact layer, with any co-reactant apart. It's that of one of the better-held molecules, so a weaker one may go sooner, and the last ones later. A method that has no value for it is given r²SCAN+rVV10's in the fates. Those and the uptakes are a freshly dosed layer's, before any co-reactant. A star marks what is bound to the surface, and ·H a molecule or ligand that has taken up a hydrogen.", "rates": {"about": "Rates are by transition-state theory, from each named method's energies on r²SCAN+rVV10's structures, with a value for each temperature. The spread is the range of the methods' logarithms. rev-vdW-DF2 and optB88-vdW are close kin, so their agreement shows little. Gases are ideal, with their translation, rigid rotation, symmetry number and spin. Calculated vibrations are r²SCAN+rVV10's harmonic ones, of the whole molecule and of the surface's light atoms that it engages. A small imaginary one counts as real, and any under 50 cm⁻¹ is raised to that. Estimated vibrations come from a rule of ours, which turns a gas's rigid motions into soft vibrations and is fitted to calculated ones, so their prefactors are only typical ones. On 919 calculated states, most of them outside that fit, it misses the free energy's thermal part by 12% on average (about 13-fold in a rate at 280 °C), and by far more with bulky ligands, so it's shifted to match a like calculated state where there is one. For a bulky precursor that is bonded or reacting on an insulator's layer, that shift instead comes from fits of ours to how tightly its structure is held, made on about 4,000 calculated states. With each face left out in turn, they miss those states' thermal part by 5% on average (about threefold in a rate at 250 °C). They're less sure in the most crowded states, and at a top that is no saddle. On a conductor's layer the same fits are used, and are less sure, since they were made on insulators. They're corrected there by half of their mean miss on the clean face, for that precursor or else for others. Every site is taken to cover 0.2 nm², to match the calculated one, to ignore its neighbours and to trap each molecule that strikes it while it's empty. Desorption follows from that by detailed balance. “At once” marks a constant over kT/h, about 10¹³ s⁻¹, where this theory fails and no spread is given. A reaction's rate is how fast an unreacted site is converted for good, if that were its only reaction. A product can fall back until its by-product leaves, or until a further step uses it up, which is assumed to take a second. Only the time that a site spends unreacted is counted, so a rate can exceed that step's. A reaction with no barrier, whose product lies below the bound molecule, is taken straight from the gas, with no wait as that molecule, so its rate is an upper limit. A layer's group that leaves as a molecule counts as lost only once it's in the gas. An H atom that splits off an arriving molecule on a metal is assumed not to return. The rate includes the wait for a molecule, so it can't exceed the collisions, and methods that all reach that limit may still differ on the barrier. Tunnelling, other conformers and a weakly bound molecule's free gliding are left out, so the spread isn't the whole error. These are single steps on an ideal face, and not rates of growth.", "celsius": [150, 250, 350], "pressures_Pa": {"precursor": 10, "inhibitor": 100, "co-reactant": 100}}, "surfaces": {"Cu(111)": {"is": "bare Cu(111)", "work_function_eV": {"r²SCAN+rVV10": 4.93}}, "ZrO₂": {"is": "hydroxylated monoclinic ZrO₂(-111), with 4.5 bridging OH per nm²", "note": "Every OH bridges two Zr, whereas half of those on the like face of HfO₂ are terminal, so the two differ in their sites as well as their cation.", "slab's_band_edges_from_the_vacuum_eV": {"r²SCAN+rVV10": {"highest_filled": -6.52, "lowest_empty": -2.09}, "HSE06-D3(BJ)": {"highest_filled": -7.22, "lowest_empty": -1.67}}}}, "precursor_on_the_clean_surfaces": {"Cu(111)": {"cell": "0.88 nm², 64 atoms before the gas, 4×4 k-points and 510 eV", "doubts": ["Some of these results are doubtful; see the notes after them."], "whole_molecule": {"held_by": "2 bonds between its N and the face's Cu and 4 bonds between its Zr and the face's Cu", "shortest_distances_Å": {"its N to the face's Cu": 2.04, "its Zr to the face's Cu": 2.91}, "its_most_stretched_bond": "Zr–N, by 12%", "bader_charge_of_the_bound_molecule_e": 0.05, "binding_energy_eV": {"r²SCAN+rVV10": -2.07, "rev-vdW-DF2": -1.43, "optB88-vdW": -1.67, "spread": "0.64 eV (31%)"}, "vibrations": "calculated", "desorption": {"log10_prefactor_per_second_at_250_C": 22.5, "log10_rate_constant_per_second": {"r²SCAN+rVV10": [-1.3, 3.3, 6.3], "rev-vdW-DF2": [6.3, 9.4, 11.5], "optB88-vdW": [3.4, 7.1, 9.6], "spread": [7.6, 6.1]}}}, "fastest_reaction_by_r²SCAN+rVV10_at_250_C": {"equation": "Zr(NMe₂)₄ → C₈H₂₃N₄Zr* + H*, by C–H scission", "doubts": ["Some of these results are doubtful; see the notes after them."], "sort": "scission of one of its C–H bonds", "lengths_at_its_top_Å": {"C–H, parting": 1.68}, "bader_charge_of_the_gas's_atoms_at_its_end_e": 0.09, "reaction_energy_eV": {"r²SCAN+rVV10": -1.49, "rev-vdW-DF2": -0.93, "optB88-vdW": -1.11, "spread": "0.56 eV (38%)"}, "vibrations": "calculated and estimated", "log10_prefactor_per_second_at_250_C": 14.3, "notes_on_the_results": {"doubts": ["By r²SCAN+rVV10 at 250 °C its H could return within a second, so its rate holds only if that H is carried off.", "On its path the molecule comes near its periodic image, so the values include that contact.", "Its reaction energy is that of a lower form of the product, to which no way was calculated."]}}, "other_reactions": [{"equation": "Zr(NMe₂)₄ → Zr(NMe₂)₃* + NMe₂*", "doubts": ["Some of these results are doubtful; see the notes after them."], "r²SCAN+rVV10": {"reaction_energy_eV": -1.8}, "notes_on_the_results": {"doubts": ["At 250 °C its product mostly falls back.", "On its path the molecule comes near its periodic image, so the values include that contact.", "Its reaction energy is that of a lower form of the product, to which no way was calculated."]}}], "notes_on_the_results": {"doubts": ["The bound molecule comes within 2.7 Å of its periodic image, so its energy includes that contact."]}}, "ZrO₂": {"cell": "1.33 nm², 126 atoms before the gas, 1×1 k-points and 540 eV", "doubts": ["Some of these results are doubtful; see the notes after them."], "whole_molecule": {"held_by": "2 bonds between its Zr and the face's O, 2 bonds between its N and the face's Zr and 1 hydrogen bond between its N and the face's H", "shortest_distances_Å": {"its Zr to the face's O": 2.18, "its N to the face's Zr": 2.41}, "its_most_stretched_bond": "Zr–N, by 14%", "bader_charge_of_the_bound_molecule_e": 0.07, "binding_energy_eV": {"r²SCAN+rVV10": -3.07, "rev-vdW-DF2": -2.44, "optB88-vdW": -2.83, "HSE06-D3(BJ)": -3.25, "ωB97M-V": -3.32, "spread": "0.88 eV (29%)"}, "vibrations": "calculated", "desorption": {"log10_prefactor_per_second_at_250_C": 25.5, "log10_rate_constant_per_second": {"r²SCAN+rVV10": [-9.2, -2.6, 1.9], "rev-vdW-DF2": [-1.7, 3.5, 7.0], "optB88-vdW": [-6.4, -0.2, 3.9], "HSE06-D3(BJ)": [-11.4, -4.3, 0.5], "ωB97M-V": [-12.2, -5.0, -0.1], "spread": [10.5, 8.5, 7.1]}}}, "fastest_reaction_by_r²SCAN+rVV10_at_250_C": {"equation": "O–H* + Zr(NMe₂)₄ → O–Zr(NMe₂)₃* + HNMe₂", "doubts": ["Its top is the highest structure on the lowest way through all that DFT's search calculated, and may be no true saddle.", "Some of these results are doubtful; see the notes after them."], "sort": "exchange of its NMe₂ with the face's O–H", "lengths_at_its_top_Å": {"O–H, parting": 1.18, "H–N, forming": 1.37, "Zr–O, forming": 2.15}, "reaction_energy_with_the_by_product_in_the_gas_eV": {"r²SCAN+rVV10": -3.21, "rev-vdW-DF2": -2.76, "optB88-vdW": -3.01, "HSE06-D3(BJ)": -3.55, "ωB97M-V": -3.41, "spread": "0.79 eV (25%)"}, "desorption_barrier_of_the_by_product_eV": {"r²SCAN+rVV10": 0.7, "rev-vdW-DF2": 0.63, "optB88-vdW": 0.76, "HSE06-D3(BJ)": 0.72, "ωB97M-V": 0.69, "spread": "0.13 eV (19%)"}, "vibrations": "calculated", "log10_prefactor_per_second_at_250_C": 13.0, "notes_on_the_results": {"doubts": ["An approximate top stands in for its transition state, so its rate is rough."]}}, "other_reactions": [{"equation": "Zr(NMe₂)₄ → Zr(NMe₂)₃* + NMe₂*, with further changes of bonds", "doubts": ["Some of these results are doubtful; see the notes after them."], "r²SCAN+rVV10": {"reaction_energy_eV": -4.16}, "notes_on_the_results": {"doubts": ["Another proposed path, which might be lower, came to nothing in DFT.", "Bonds other than its own changed too, and the energies include that.", "A path with a saddle 0.12 eV lower was passed over, for its poorer product or its other stages."]}}], "notes_on_the_results": {"doubts": ["The face has rearranged under the bound molecule, in that 1 of its Zr–O bonds parted. The binding includes that, and no barrier to it was searched for."]}}}, "inhibitor_on_the_clean_surfaces": {"Cu(111)": {"cell": "0.88 nm², 64 atoms before the gas, 4×4 k-points and 540 eV", "whole_molecule": {"held_by": "no bond or hydrogen bond, going by distances", "shortest_distances_Å": {"its O to the face's Cu": 2.33}, "bader_charge_of_the_bound_molecule_e": -0.06, "binding_energy_eV": {"r²SCAN+rVV10": -0.81, "rev-vdW-DF2": -0.54, "optB88-vdW": -0.69, "spread": "0.27 eV (33%)"}, "vibrations": "calculated", "desorption": {"log10_prefactor_per_second_at_250_C": 16.5, "log10_rate_constant_per_second": {"r²SCAN+rVV10": [7.9, 9.5, 10.6], "rev-vdW-DF2": [11.1, 12.2, 12.8], "optB88-vdW": [9.3, 10.7, 11.6], "spread": [3.2, 2.7, 2.2]}}}, "fastest_reaction_by_r²SCAN+rVV10_at_250_C": {"equation": "Hacac → acac* + H*, by O–H scission", "doubts": ["Some of these results are doubtful; see the notes after them."], "sort": "scission of its O–H bond", "lengths_at_its_top_Å": {"O–H, parting": 1.39}, "bader_charge_of_the_gas's_atoms_at_its_end_e": -1.04, "reaction_energy_eV": {"r²SCAN+rVV10": -1.01, "rev-vdW-DF2": -0.4, "optB88-vdW": -0.54, "spread": "0.61 eV (60%)"}, "vibrations": "calculated", "log10_prefactor_per_second_at_250_C": 12.7, "notes_on_the_results": {"doubts": ["By r²SCAN+rVV10 at 250 °C its H could return within a second, so its rate holds only if that H is carried off.", "Its reaction energy is that of a lower form of the product, to which no way was calculated."]}}, "other_reactions": [{"equation": "Hacac → C₅H₇O₂* + H*, by C–H scission", "r²SCAN+rVV10": {"reaction_energy_eV": -0.78}}]}, "ZrO₂": {"cell": "1.33 nm², 126 atoms before the gas, 1×1 k-points and 540 eV", "whole_molecule": {"held_by": "2 bonds between its O and the face's Zr and 1 hydrogen bond between its H and the face's O", "shortest_distances_Å": {"its O to the face's Zr": 2.39, "its H to the face's O": 2.17}, "bader_charge_of_the_bound_molecule_e": 0.01, "binding_energy_eV": {"r²SCAN+rVV10": -1.27, "rev-vdW-DF2": -1.02, "optB88-vdW": -1.22, "HSE06-D3(BJ)": -1.25, "ωB97M-V": -1.34, "spread": "0.32 eV (25%)"}, "vibrations": "calculated", "desorption": {"log10_prefactor_per_second_at_250_C": 18.5, "log10_rate_constant_per_second": {"r²SCAN+rVV10": [4.6, 7.2, 9.0], "rev-vdW-DF2": [7.6, 9.7, 11.1], "optB88-vdW": [5.1, 7.7, 9.4], "HSE06-D3(BJ)": [4.8, 7.4, 9.2], "ωB97M-V": [3.7, 6.6, 8.5], "spread": [3.9, 3.1, 2.6]}}}, "fastest_reaction_by_r²SCAN+rVV10_at_250_C": {"equation": "OH* + Hacac → acac* + H₂O (one of its paths)", "sort": "condensation of its O–H with the face's O–H group", "lengths_at_its_top_Å": {"O–H, parting": 0.99, "H–O, forming": 2.07, "Zr–O, forming": 2.38}, "reaction_energy_with_the_by_product_in_the_gas_eV": {"r²SCAN+rVV10": -0.67, "rev-vdW-DF2": -0.53, "optB88-vdW": -0.72, "HSE06-D3(BJ)": -0.85, "ωB97M-V": -0.82, "spread": "0.32 eV (48%)"}, "desorption_barrier_of_the_by_product_eV": {"r²SCAN+rVV10": 0.63, "rev-vdW-DF2": 0.58, "optB88-vdW": 0.6, "HSE06-D3(BJ)": 0.59, "ωB97M-V": 0.53, "spread": "0.10 eV (16%)"}, "vibrations": "calculated and estimated", "log10_prefactor_per_second_at_250_C": 13.4}, "other_reactions": [{"equation": "Hacac → acac* + H*, by O–H scission", "doubts": ["Some of these results are doubtful; see the notes after them."], "r²SCAN+rVV10": {"reaction_energy_eV": -1.81}, "notes_on_the_results": {"doubts": ["At 250 °C its product mostly falls back.", "Its top is a saddle that a separate search of ours found, and wasn't converged again here."]}}, {"equation": "OH* + Hacac → acac* + H₂O (one of its paths)", "r²SCAN+rVV10": {"reaction_energy_with_the_by_product_in_the_gas_eV": -0.37}, "notes_on_the_results": {"doubts": ["No barrier was found."]}}]}}, "inhibitor_layers": {"Cu(111)": {"form": "a layer of C₅H₇O₂ from Hacac, held by O–Cu bonds (Hacac → C₅H₇O₂* + ½ H₂)", "molecules_in_the_cell": 4, "molecules_per_nm2": 2.7, "height_Å": 4.5, "bonds_to_the_face": {"O–Cu": {"for_each_molecule": 3.8, "mean_Å": 2.13}}, "share_of_the_face_hidden_from_above": 0.86, "widest_opening_from_above_Å": 1.4, "widest_opening_with_one_missing_Å": 4.9, "energy_of_adding_the_first_eV": {"r²SCAN+rVV10": -0.77, "rev-vdW-DF2": -0.24, "optB88-vdW": -0.4, "spread": "0.53 eV (69%)"}, "loss_by_H₂O": {"equation": "C₅H₇O₂* + H₂O → Hacac + OH*", "doubts": ["An estimate of a top's vibrations is raised by 0.13 eV at 500 K, which is the median excess of the calculated ones in like losses.", "Some of these results are doubtful; see the notes after them."], "reaction_energy_with_the_by_product_in_the_gas_eV": {"r²SCAN+rVV10": 0.63, "rev-vdW-DF2": 0.44, "optB88-vdW": 0.67, "spread": "0.23 eV (37%)"}, "vibrations": "calculated and estimated", "log10_rate_per_molecule_per_second": {"r²SCAN+rVV10": [-0.1, 1.2, 2.0], "rev-vdW-DF2": [1.9, 2.4, 2.6], "optB88-vdW": [-0.7, 0.8, 1.7], "spread": [2.6, 1.6, 0.9]}, "notes_on_the_results": {"doubts": ["A constrained structure stands in for its transition state, so its rate is rough.", "This is of H₂O's binding. The face has rearranged under the bound molecule, in that 2 of its Cu–O bonds parted. The binding includes that, and no barrier to it was searched for."]}}}, "ZrO₂": {"form": "a layer of C₅H₇O₂ from Hacac, held by O–Zr bonds, in place of some of the face's OH (Hacac + OH* → C₅H₇O₂* + H₂O)", "molecules_in_the_cell": 4, "molecules_per_nm2": 3.0, "height_Å": 4.0, "bonds_to_the_face": {"O–Zr": {"for_each_molecule": 2.2, "mean_Å": 2.23}}, "share_of_the_face_hidden_from_above": 0.89, "widest_opening_from_above_Å": 1.4, "widest_opening_with_one_missing_Å": 3.7, "face's_protons_left_in_the_cell": {"O–H": 2}, "energy_of_adding_the_first_eV": {"r²SCAN+rVV10": -0.98, "rev-vdW-DF2": -0.8, "optB88-vdW": -0.98, "HSE06-D3(BJ)": -1.09, "ωB97M-V": -1.12, "spread": "0.32 eV (33%)"}, "loss_by_heat": {"equation": "C₅H₇O₂* + H* → Hacac", "doubts": ["The step C₅H₇O₂* + H* → Hacac uses up a cell's 2 remaining acidic H, so by itself it can take at most 2 of its 4 molecules, and only thins the layer.", "Some of these results are doubtful; see the notes after them."], "reaction_energy_with_the_by_product_in_the_gas_eV": {"r²SCAN+rVV10": 2.38, "rev-vdW-DF2": 1.96, "optB88-vdW": 2.29, "HSE06-D3(BJ)": 2.32, "ωB97M-V": 2.67, "spread": "0.71 eV (30%)"}, "vibrations": "calculated and estimated", "log10_rate_per_molecule_per_second": {"rev-vdW-DF2": [-16.5, -10.8, -6.9], "optB88-vdW": [-18.6, -12.5, -8.3], "HSE06-D3(BJ)": [-19.6, -13.3, -9.0], "ωB97M-V": [-23.3, -16.3, -11.5]}, "notes_on_the_results": {"doubts": ["A constrained structure stands in for its transition state, so its rate is rough.", "The layer is crowded, in that its weakest molecule gains 0.6 eV less than a lone one in r²SCAN+rVV10. Any one molecule's loss can relieve that, so a fast loss may only thin the layer."]}}, "loss_by_H₂O": {"equation": "C₅H₇O₂* + H₂O → Hacac + OH*", "doubts": ["Some of these results are doubtful; see the notes after them."], "reaction_energy_with_the_by_product_in_the_gas_eV": {"r²SCAN+rVV10": 0.95, "rev-vdW-DF2": 0.74, "optB88-vdW": 1.0, "HSE06-D3(BJ)": 0.99, "ωB97M-V": 1.18, "spread": "0.44 eV (46%)"}, "vibrations": "calculated", "log10_rate_per_molecule_per_second": {"r²SCAN+rVV10": [-7.4, -5.8, -4.7], "rev-vdW-DF2": [-8.0, -6.3, -5.1], "optB88-vdW": [-7.6, -5.9, -4.7], "HSE06-D3(BJ)": [-9.5, -7.5, -6.1], "ωB97M-V": [-8.5, -6.7, -5.4], "spread": [2.1, 1.7, 1.4]}, "notes_on_the_results": {"doubts": ["The layer is crowded, in that its weakest molecule gains 0.6 eV less than a lone one in r²SCAN+rVV10. Any one molecule's loss can relieve that, so a fast loss may only thin the layer."]}}}}, "precursor_on_a_full_layer": {"Cu(111)": {"cell": "1.48 nm², with 164 atoms in the slab and its layer, 2×2 k-points and a cutoff of 540 eV", "not_searched": ["The products of scission of one of its C–H bonds didn't keep their bonds as DFT relaxed them."], "whole_molecule": {"held_by": "no bond or hydrogen bond, going by distances", "shortest_distances_Å": {"its Zr to an inhibitor's H": 3.17}, "height_of_its_Zr_above_the_undisturbed_layer's_highest_heavy_atom_Å": 4.1, "bader_charge_of_the_bound_molecule_e": 0.0, "binding_energy_eV": {"r²SCAN+rVV10": -0.7, "rev-vdW-DF2": -0.61, "optB88-vdW": -0.9, "spread": "0.29 eV (41%)"}, "vibrations": "estimated", "desorption": {"log10_rate_constant_per_second": {"r²SCAN+rVV10": [11.9, "at once", "at once"], "rev-vdW-DF2": ["at once", "at once", "at once"], "optB88-vdW": [9.6, 11.4, 12.6]}}}, "other_reactions": [{"equation": "Zr(NMe₂)₄ → its products* (Zr–N parted)", "doubts": ["Some of these results are doubtful; see the notes after them."], "notes_on_the_results": {"doubts": ["No barrier was found.", "At 250 °C its product mostly falls back.", "That nothing hinders its way from the gas is the learned potential's finding alone.", "The search moved inhibitors by up to 3.2 Å across the face, and the energies include that. No barrier to those moves was calculated, so the layer may block more than this shows."]}}]}}, "precursor_on_a_layer_with_one_molecule_missing": {"Cu(111)": {"cell": "1.48 nm², with 150 atoms in the slab and its layer, 2×2 k-points and a cutoff of 540 eV", "doubts": ["Some of these results are doubtful; see the notes after them."], "not_searched": ["The products of scission of one of its C–H bonds didn't keep their bonds as DFT relaxed them."], "whole_molecule": {"held_by": "bonding of its Zr to the face's Cu and bonding of its N to the face's Cu", "shortest_distances_Å": {"its N to the face's Cu": 2.05, "its Zr to the face's Cu": 2.87}, "height_of_its_Zr_above_the_undisturbed_layer's_highest_heavy_atom_Å": -1.0, "bader_charge_of_the_bound_molecule_e": 0.02, "binding_energy_eV": {"r²SCAN+rVV10": -1.2, "rev-vdW-DF2": -0.57, "optB88-vdW": -0.96, "spread": "0.63 eV (52%)"}, "vibrations": "estimated", "desorption": {"log10_rate_constant_per_second": {"r²SCAN+rVV10": [11.3, "at once", "at once"], "rev-vdW-DF2": ["at once", "at once", "at once"], "optB88-vdW": ["at once", "at once", "at once"]}}}, "other_reactions": [{"equation": "Zr(NMe₂)₄ → Zr(NMe₂)₃* + NMe₂*", "doubts": ["Some of these results are doubtful; see the notes after them."], "notes_on_the_results": {"doubts": ["At 250 °C its product mostly falls back.", "The search moved inhibitors by up to 2.0 Å across the face, and the energies include that. No barrier to those moves was calculated, so the layer may block more than this shows."]}}], "notes_on_the_results": {"doubts": ["The search moved inhibitors by up to 2.0 Å across the face, and the energies include that. No barrier to those moves was calculated, so the layer may block more than this shows."]}}}, "comparison": {"about": "These are calculated steps on ideal slabs, and no forecast of whether or where a film grows, even where the methods agree. A rule that we built on such steps called 22 of 50 published cases of selective deposition rightly (44%), where always saying “no selectivity” gets 25. What follows comes from the same states as the rates above. The precursor's uptake is how often an empty site gains it for at least a second. Where the bound molecule stays that long, every collision is assumed to count, less any that a calculated saddle before that state turns back. Otherwise it's the collisions times the chance of its likeliest reaction that leaves its central atom there. It has a range where a product can fall back or carry that atom off, or where the whole molecule, if it ignored its neighbours, would fill most sites but leaves within a second, as the further step that uses that state up takes a second or no time. Where r²SCAN+rVV10 has a by-product leave within that second, its calculated exit is the further step, and gives no range. By our own criterion the inhibitor stays where a lone molecule takes the layer's form within 100 s at 100 Pa, and then can't return to the gas within a second. A form that loses an H to a metal, or an acidic one to a bare metallic nitride's N or a metal's adsorbed O (whose hop to the metal is assumed), stays instead unless it's over 0.2 eV uphill in free energy, with that H adsorbed or gone as H₂ at 0.1 Pa, and always where we lack the H's energy. The layer is then taken to be complete, unless heat removes one of its molecules, or takes one over the top of a scission on a metal (other than a β hydrogen's), within a second, which may only thin it, and the precursor then has no rate. Nor has it where a form that wouldn't last crosses such a top, or loses one of two fragments other than H, sooner than it returns to the gas. Otherwise, where no form stays the surface is taken to be clean, though a few molecules may still break there, and where only another form does, whose layer wasn't calculated, the precursor has no rate. A layer is full by our own cut-off on what a further molecule gains, and a missing molecule's site is as it was before the inhibitor came. Further bonds, cross-links and reactions of a molecule's leftover ligands are left out, and only a few sorts of loss were searched. A form that has given off a by-product is assumed not to return, though on a hydroxylated oxide it might, by taking a neighbouring OH's proton.", "the_inhibitor's_fate": {"Cu(111)": {"note": "These leave out its decomposition, which has no calculated rate.", "r²SCAN+rVV10": ["stays unless it decomposes", "stays unless it decomposes", "stays unless it decomposes"], "rev-vdW-DF2": ["doesn't stay", "doesn't stay", "doesn't stay"], "optB88-vdW": ["reacts too slowly to stay", "stays only if its by-product can't return", "doesn't stay"]}, "ZrO₂": {"r²SCAN+rVV10": ["stays", "stays", "stays"], "rev-vdW-DF2": ["stays", "stays", "stays"], "optB88-vdW": ["stays", "stays", "stays"], "HSE06-D3(BJ)": ["stays", "stays", "stays"], "ωB97M-V": ["stays", "stays", "stays"]}}, "log10_of_the_precursor's_uptake_on_Cu(111)_over_that_on_ZrO₂": {"without the inhibitor": {"r²SCAN+rVV10": [0.0, 0.0, 0.0], "rev-vdW-DF2": [-0.1, -1.1, -2.2], "optB88-vdW": [0.0, -0.1, -0.9], "spread": [0.1, 1.1, 2.2]}}, "at_250_C": {"the inhibitor": "By r²SCAN+rVV10, on Cu(111) the inhibitor stays unless it decomposes, and on ZrO₂ it stays. On Cu(111) the layer's form lasts only if the H that it loses is carried off. On Cu(111) H₂O removes a better-held molecule of the layer in very roughly 10^-1 s (C₅H₇O₂* + H₂O → Hacac + OH*, +0.6 eV). What that leaves can differ from the calculated gap. On Cu(111) no rate is given for the layer's loss by heat. By rev-vdW-DF2, on Cu(111) it doesn't stay. The film's own surface is like ZrO₂, so in this model further doses of the inhibitor would fare on the film as they do there.", "without the inhibitor": "By r²SCAN+rVV10, on Cu(111) the precursor is taken up by reacting (Zr(NMe₂)₄ → C₈H₂₃N₄Zr* + H*, by C–H scission), at about 10^4 s⁻¹. On Cu(111) that holds only if the H that it loses doesn't return. On ZrO₂ the precursor binds by 3.1 eV and stays, and is assumed to be taken up at every collision, which is an upper limit, as any barrier on its way in is left out. On ZrO₂ the face has to rearrange to reach its bound state. Its calculated uptake is within tenfold on the two by r²SCAN+rVV10 and optB88-vdW, but at least tenfold faster on ZrO₂ by rev-vdW-DF2. It's over 1 s⁻¹ on both by all 3 methods."}}, "run_times": {"about": "Measured hours of all the calculations that this pair draws on, most of which other records share. A card is a GPU.", "programs": ["dft", "dft", "PET-MAD-S 1.6.0", "dft-python", "simple-dftd3 1.7"], "r²SCAN+rVV10": {"core_hours": 2025.26}, "rev-vdW-DF2": {"core_hours": 208.92}, "optB88-vdW": {"core_hours": 238.91}, "HSE06-D3(BJ)": {"core_hours": 132.92, "card_hours": 0.16}, "ωB97M-V": {"core_hours": 361.97, "card_hours": 0.37}, "searches, and other runs": {"core_hours": 1105.46, "card_hours": 0.41}}}